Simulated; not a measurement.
{"formula": "RbPuSnSe3", "space_group": "P2_1/m", "property": "magnetic ordering temperature, exchange couplings and magnons", "method": {"name": "r²SCAN+rVV10 fit to collinear orders' energies, with a classical Monte Carlo", "program": "The DFT code and UppASD 6.0.2", "known_error": "Our tests had too few crystals with such spins to give its error."}, "notes": ["These values belong to the calculated collinear order, which may well not be the real one, and another order would have others.", "The couplings are from the energies of collinear orders, with the relaxed crystal held. 12 runs were made, in cells of up to 24 atoms. The k-meshes have 24 to 48 points.", "The Curie–Weiss temperature is much rougher than an ordering temperature, and can have the wrong sign where couplings compete.", "With the same couplings, quantum spins S would have mean-field and Curie–Weiss temperatures (S + 1)/S times as large as these classical ones.", "The remaining notes are on the crystal's structure and ground state.", "A partly filled 5f shell has several states in r²SCAN, and a calculation can end in one that is up to 0.1 eV per atom above the lowest, with another gap and another ranking of the magnetic orders.", "r²SCAN puts the filled 5f levels of plutonium too high and the empty ones too low, so the real gap may be much wider than r²SCAN's.", "The ground state's two gaps alone don't show whether spin–orbit coupling has inverted the bands.", "With spin–orbit coupling a gap in r²SCAN+rVV10 is usually too narrow, unless the bands are inverted, so it needn't be nearer the real one than the gap without.", "r²SCAN+rVV10 can choose the wrong magnetic order, or give one to a crystal that really has none."], "caution": "Some of these results are doubtful; see the notes after them.", "values": {"curie_temperature_K": null}, "structure": {"cell": {"a": 8.769, "b": 4.249, "c": 11.34, "beta": 107.57}, "sites": [["Rb", "2e", 0.2243, 0.25, 0.2639], ["Pu", "2e", 0.6398, 0.25, 0.1535], ["Sn", "2e", 0.1416, 0.25, 0.5591], ["Se", "2e", 0.1135, 0.25, 0.7844], ["Se", "2e", 0.5973, 0.25, 0.8917], ["Se", "2e", 0.6489, 0.25, 0.4165]], "relaxed_in": "r²SCAN+rVV10", "starting_structure": "a calculated one from the Alexandria database"}, "ground_state": {"method": "r²SCAN+rVV10", "program": "dft", "energy_above_hull_meV_per_atom": 38, "magnetic_order": "ferromagnetic", "kind_of_order_is_decided_in_this_method": false}, "notes_on_the_results": {"notes": ["The fit is too poor for any of the figures below to be given as a value. Such a misfit comes from couplings of more than two spins, from orbitals that are filled differently in different orders, or from longer couplings than could be fitted.", "They are fitted to E = −Σ J e·e over pairs of unit vectors, so a positive J favours parallel spins. There are 4 couplings, out to 8.7 Å, which take in those of longer bonds. Of the couplings, 1 is too small to tell from none, and taken as none. The fit has no separate term for 2 bonds within that reach, the shortest at 7.32 Å, so their couplings are either missing or taken in by others. The model lacks a coupling between spins two steps apart along a row of neighbours, at 8.5 Å, which no order in a merely doubled cell can show. The fit misses the energies by 1.4 meV per spin, where those energies span 17 meV per spin. The spins are Pu 5.0 μB, by the orders' net moments. Spin–orbit coupling is left out, and the functional describes the f moments of Pu badly, so what follows may be far from the truth.", "The chief couplings in meV, each with the first atom's number of such neighbours: Pu–Pu +3.45 (2 at 4.18 Å), +5.87 (2 at 4.25 Å), −1.20 (2 at 8.36 Å).", "All of one atom's couplings add up to: Pu +16.2 meV.", "Cooled in UppASD, the model ends in a spiral or canted state, 2.4 meV per spin below this order. That gain is 22.8% of the cooled state's energy. In that state the Pu–Pu pairs at 8.36 Å that are parallel in this order have a mean cosine of −1.00. The gain is under twice what the fit misses its own energies by, so it doesn't show which state is really lower.", "In a classical Monte Carlo (UppASD) the cooled state orders at 33 K, against 81 K in mean field. That state isn't the collinear order that was calculated. In one direction its order has next to no stiffness, since its layers or chains are hardly coupled or since couplings cancel, and a lone layer or chain of such spins never quite orders. So the Monte Carlo's figure is only an estimate: the temperature at which the order spreads across the finite sample that was simulated, or across one of its layers. Whether and where the real crystal orders would depend on its anisotropy and on quantum fluctuations, which are left out. The Curie–Weiss temperature is +63 K for these classical spins.", "The remaining notes are on the crystal's structure and ground state.", "The ground state's moments on plutonium are the spins alone, without the orbital moments that spin–orbit coupling brings. The real moments on plutonium, and their order, may be quite different, or they may vanish.", "The magnetic order is undecided, since the lowest states are too close to rank with confidence."]}, "run_times": {"this_property": ["r²SCAN+rVV10 single point, 12 runs (spin-polarised): from 83 s (12 atoms, 48 k-points) to 11 min (24 atoms, 24 k-points) on 16 vCPUs (Intel Xeon), summing to 51 min.", "UppASD, classical Heisenberg Monte Carlo temperature scan with the model's ground state (2 spins and 6 couplings per cell, supercells of some thousands of spins): 41 s on 16 vCPUs (AMD EPYC).", "Together these used 14 vCPU-hours."]}}